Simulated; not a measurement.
{"defect": "interstitial C", "place": "5.1 Å into the amorphous SiO₂ from interface 2, 4H-SiC(1-100) under SiO₂", "stack": "SiO₂ on 4H-SiC(1-100)", "series": ["interstitial C in a stack of SiO₂ on 4H-SiC(1-100), by its depth at interface 2, 4H-SiC(1-100) under SiO₂"], "model": "The clean cell has 265 atoms and is 12.3 × 10.1 Å in the plane. It repeats 13 Å of 4H-SiC and 12 Å of amorphous SiO₂, with no vacuum. In the plane the 4H-SiC has r²SCAN's lattice constant (a = 3.078 Å). The film is one small, fully bonded network of about 2.2 g/cm³, which stands in for the glass. Interface 1 has seven Si–O, four C–Si and three C–O bonds to the film. Interface 2 has seven Si–O, five C–Si and two C–O bonds to the film. The cell is one of 48 networks that were annealed by switching bonds under a model of springs, with four H atoms on chosen sorts of site. The learned potential PET-MAD relaxed the lowest, and r²SCAN chose among eight for a low energy, a clean gap, a small field in the channel and a usual density. The cell was aged until 47 anneals and pushes with PET-MAD proposed nothing that r²SCAN put 0.01 eV lower. r²SCAN then relaxed its atoms and its period. A real interface has many local structures, and this is only one.", "method": "Plane-wave PAW DFT in our DFT code, with waves that fade out about a cutoff of 510 eV and end at 561, the one k-point (¼, ¼, ¼) and 0.01 eV of Gaussian smearing. The meta-GGA r²SCAN and the screened hybrid HSE06 each relaxed all the atoms, at a fixed lattice. The learned potential PET-MAD, which knows no charge, relaxed 76 starts near this site and proposed 24 forms. Rough neutral single points, and then the relaxed states' orbitals, suggested which charges could be stable with the Fermi level between about -1.6 and 4.7 eV on HSE06's scale below. No charge past ±4 was tried, nor past ±2 in a cell that differs from the clean one only by an O atom or an added H. r²SCAN relaxed the likeliest forms, and some that were built by rule, with the charge +2, +1, 0, −1 or −2. In each charge that it held, it also relaxed any new form among the lowest two that another learned potential found from those forms and 32 or more distortions. That search had two rounds, whose starts and forms are counted together, repeats included. The second had more and other distortions, and handed up to twice as many forms to r²SCAN. HSE06 relaxed the lowest of them and further starts, with the charge +2, +1, 0, −1 or −2. Each charge's lowest state was then solved again, in every functional, with a free spin and a search for lower electronic states. A charge counts only if it stays at the defect. Its periodic images are removed by this study's own solution of Komsa and Pasquarello's model, with a Gaussian charge and a fitted dipole between layers of calculated permittivity, lined up at the far atoms. As a check, HSE06 relaxed each state again in a cell of twice the area, without that search. A layer's band edges are calculated apart, in the same functional on a k-mesh, and lined up by the potential at its inner atoms. They are the bulk material's, and lack a thin layer's confinement, though a monolayer's are those of the lone sheet. A crystal's have r²SCAN's shift from spin–orbit coupling, which nothing else has, and a glass's lie in the tails of its bands. No energy has vibrations or temperature.", "known_errors": "Against 10 measured levels of dangling bonds at Si and SiC under SiO₂, HSE06 was 0.58 eV off on average (28% of the gap). That failed our check, as it did no better between like cases than predicting no change. On Si its +1/0 levels were on average 0.31 eV too low (28%), and its 0/−1 levels 0.13 eV too high (12%). On SiC those of a C adatom over a second-layer C, which may not be the measured centre, were 2.01 eV too high (62%). On the hollow site, which was tried afterwards, its +1/0 level was 0.43 eV too low (13%), and its 0/−1 level 0.92 eV too high (28%). Against 46 measured levels of main-group defects in bulk crystals, placed in the middle of such stacks' channels, HSE06 gave a value for 43, and was 0.13 eV off on average (7% of the gap). That missed our marks, but beat predicting no change between like cases. Against 24 measured levels of transition metals placed likewise, HSE06 was 0.18 eV off on average (13% of the gap). That passed our check. Against 9 measured levels in insulators, which are less surely assigned, HSE06 gave a value for 7, and was 0.54 eV off on average (8% of the insulator's calculated gap), mostly too low. That missed our marks, but beat predicting no change between like cases. Against 36 measured valence offsets at insulators, HSE06 was 0.73 eV off on average (36% of their size), mostly too low. That missed our marks, but beat predicting no change between like cases. HSE06's isotropic hyperfine couplings were a median of 22% from 9 measured ones. That missed our marks, but beat predicting no change between like cases. A 4×4 k-mesh moved r²SCAN's formation energies of seven defects by up to 0.03 eV (about 1%) in a stack on Si that is 12 Å wide, and a Si vacancy's by 0.18 eV (about 5%) in one of 11 Å. The search for forms had one round unless the method says two, and it can miss a lower one, above all in a glass. After one round, a harder search put some charge over 0.1 eV lower in r²SCAN in 18 of 70 random defects, by 0.55 eV on average (19% of those formation energies) and up to 1.3. After two, a third round did so in 8 of 50 others, by 0.47 eV on average (23% of those formation energies) and up to 1.0. A state with fewer than two unpaired electrons had our DFT code's light search for lower electronic states, and its standard one lowered none of 180 such states. In 139 defects, VASP's r²SCAN levels on the same structures differed by 0.02 eV on average (0.8% of the first layer's HSE06 gap).", "notes": ["In HSE06 these atoms have left their sites in the clean stack, by up to 2.3 Å: in charge +2, Si175 and O223; in charge 0, O221; in charge −1 and −2, O260. The energies and levels of such a charge include that rearrangement.", "In HSE06's charge +2 the added atom has pushed one of the stack's own over 2 Å away. The place given is the added atom's, and the trap may lie several Å from it.", "A cell of twice the area moves HSE06's energy of charge +2 by +0.26 eV, so the values aren't converged to better than that.", "The defect may have further levels in its own layer's wider gap, since a charge whose orbital lies in the bands of 4H-SiC can't be kept on it here.", "In charge −1 it lies 5.7 Å into the amorphous SiO₂ from interface 1, 4H-SiC(1-100) under SiO₂.", "In charge −2 it lies 5.8 Å into the amorphous SiO₂ from interface 1, 4H-SiC(1-100) under SiO₂.", "At a level outside the gap of 4H-SiC, one of the two charges would in time give its carrier to those bands. It stays at the defect here, since this thin cell's gap is wider or its own atoms hold it."], "conventions": "Edges, levels and orbitals count from each functional's own valence edge of 4H-SiC, where that layer comes nearest to the defect. A formation energy has the Fermi level there, and exchanges atoms with graphite. A solid element has its r²SCAN structure, a dense k-mesh, and no spin unless it's Cr, Mn, Fe, Co or Ni. Atoms keep their numbers in the clean stack. The near atoms' places count from the defect's centre, with z across the layers. Each is at its periodic image nearest that, so a bond may cross the cell's edge. An IAO charge is an atom's charge in our DFT code's intrinsic atomic orbitals. A distortion includes any shift of whole layers against each other, which so small a cell can exaggerate.", "band_edges_eV": {"HSE06": {"4H-SiC": {"valence": 0.0, "conduction": 3.13}, "amorphous SiO₂": {"valence": -2.36, "conduction": 5.11}}, "HISS": {"4H-SiC": {"valence": 0.0, "conduction": 3.67}, "amorphous SiO₂": {"valence": -2.68, "conduction": 5.86}}, "TASK": {"4H-SiC": {"valence": 0.0, "conduction": 2.96}, "amorphous SiO₂": {"valence": -2.17, "conduction": 6.33}}, "r²SCAN": {"4H-SiC": {"valence": 0.0, "conduction": 2.6}, "amorphous SiO₂": {"valence": -1.94, "conduction": 4.43}}, "G₀W₀ from HSE06, in the bulk crystal, on HSE06's scale, with no like correction to the defect's levels": {"known_error": "G₀W₀'s edges aren't shown to be better than the hybrids'. It has no vertex terms or vibrations, its gap of Si is 1.41 eV, or 26% over the 1.12 measured at room temperature, and a start from r²SCAN made seven crystals' gaps 6 to 15% narrower.", "4H-SiC": {"valence": -0.68, "conduction": 3.01}}}, "lowest held charges as the Fermi level rises through the gap of 4H-SiC": {"HSE06": ["+2", "0"], "HISS": ["+2", "+1", "0"], "TASK": ["+2", "0"], "r²SCAN": ["+2", "0"]}, "charge_transition_levels": [{"charges": "+2/+1", "eV": {"HSE06": 1.16, "HISS": 1.21, "TASK": 1.12, "r²SCAN": 0.72}, "against 4H-SiC": {"in the gap": ["HSE06", "HISS", "TASK", "r²SCAN"]}, "in_HSE06": {"both_charges_can_be_the_lowest": false, "mass_weighted_distortion_angstrom_root_u": 12.4, "note": "The two charges differ in their bonds, so the distortion and any relaxation energy include that rebonding, which may have a barrier.", "from the edges of 4H-SiC, eV": {"over_valence": 1.16, "under_conduction": 1.97}, "from the edges of amorphous SiO₂, eV": {"over_valence": 3.53, "under_conduction": 3.95}, "at the fixed atoms of charge +2": {"vertical_level_eV": 3.0, "relaxation_energy_eV": 1.84}, "eV in a cell of twice the area": 0.89}}, {"charges": "+2/0", "eV": {"HSE06": 1.13, "HISS": 1.42, "TASK": 0.93, "r²SCAN": 0.72}, "against 4H-SiC": {"in the gap": ["HSE06", "HISS", "TASK", "r²SCAN"]}, "in_HSE06": {"both_charges_can_be_the_lowest": true, "mass_weighted_distortion_angstrom_root_u": 28.2, "note": "The two charges differ in their bonds, so the distortion and any relaxation energy include that rebonding, which may have a barrier.", "from the edges of 4H-SiC, eV": {"over_valence": 1.13, "under_conduction": 2.01}, "from the edges of amorphous SiO₂, eV": {"over_valence": 3.49, "under_conduction": 3.98}, "eV in a cell of twice the area": 0.98}}, {"charges": "+1/0", "eV": {"HSE06": 1.09, "HISS": 1.63, "TASK": 0.74, "r²SCAN": 0.72}, "against 4H-SiC": {"in the gap": ["HSE06", "HISS", "TASK", "r²SCAN"]}, "in_HSE06": {"both_charges_can_be_the_lowest": false, "mass_weighted_distortion_angstrom_root_u": 22.0, "note": "The two charges differ in their bonds, so the distortion and any relaxation energy include that rebonding, which may have a barrier.", "from the edges of 4H-SiC, eV": {"over_valence": 1.09, "under_conduction": 2.05}, "from the edges of amorphous SiO₂, eV": {"over_valence": 3.45, "under_conduction": 4.02}, "at the fixed atoms of charge +1": {"vertical_level_eV": 2.86, "relaxation_energy_eV": 1.77}, "eV in a cell of twice the area": 1.07}}, {"charges": "0/−1", "eV": {"HSE06": 3.63, "HISS": 4.02, "TASK": 3.52, "r²SCAN": 3.03}, "against 4H-SiC": {"over the conduction edge": ["HSE06", "HISS", "TASK", "r²SCAN"]}, "in_HSE06": {"both_charges_can_be_the_lowest": true, "mass_weighted_distortion_angstrom_root_u": 15.7, "note": "The two charges differ in their bonds, so the distortion and any relaxation energy include that rebonding, which may have a barrier.", "from the edges of 4H-SiC, eV": {"over_valence": 3.63, "under_conduction": -0.5}, "from the edges of amorphous SiO₂, eV": {"over_valence": 5.99, "under_conduction": 1.48}, "at the fixed atoms of charge −1": {"vertical_level_eV": 1.42, "relaxation_energy_eV": 2.21}, "eV in a cell of twice the area": 3.61}}, {"charges": "−1/−2", "eV": {"HSE06": 4.61, "HISS": 5.12, "TASK": 4.17}, "against 4H-SiC": {"over the conduction edge": ["HSE06", "HISS", "TASK"]}, "in_HSE06": {"both_charges_can_be_the_lowest": true, "mass_weighted_distortion_angstrom_root_u": 3.2, "from the edges of 4H-SiC, eV": {"over_valence": 4.61, "under_conduction": -1.48}, "from the edges of amorphous SiO₂, eV": {"over_valence": 6.98, "under_conduction": 0.5}, "at the fixed atoms of charge −2": {"vertical_level_eV": 3.26, "relaxation_energy_eV": 1.36}, "eV in a cell of twice the area": 4.6}}], "U = E(q+1) + E(q−1) − 2E(q), in eV, by q": {"+1": {"HSE06": -0.07, "HISS": 0.42, "TASK": -0.38, "r²SCAN": 0.0}, "0": {"HSE06": 2.54, "HISS": 2.39, "TASK": 2.78, "r²SCAN": 2.31}, "−1": {"HSE06": 0.98, "HISS": 1.1, "TASK": 0.66}}, "charge_states": [{"charge": "+2", "formation_energy_eV": {"HSE06": 1.66, "HISS": 1.31, "r²SCAN": 2.52}, "in_HSE06": {"net_spin_moment_mu_B": 0, "atoms": [{"atom": "C266", "bonds_angstrom": {"O255": 1.108, "Si174": 2.006}, "bond_angles_degrees": [174.3], "iao_charge": 0.36}, {"atom": "Si174", "bonds_angstrom": {"O199": 1.572, "O247": 1.6, "O218": 1.611, "C266": 2.006}, "bond_angles_degrees": [91.7, 99.8, 104.2, 104.2, 120.4, 129.5], "iao_charge": 1.77, "iao_charge_in_the_clean_stack": 1.84}, {"atom": "O255", "bonds_angstrom": {"C266": 1.108}, "iao_charge": -0.04, "iao_charge_in_the_clean_stack": -0.91}, {"atom": "Si175", "bonds_angstrom": {"O201": 1.592, "O258": 1.594, "O223": 1.601, "O222": 1.777}, "bond_angles_degrees": [105.7, 106.6, 107.0, 107.0, 114.8, 115.0], "iao_charge": 1.83, "iao_charge_in_the_clean_stack": 1.85}], "new_bonds_angstrom": {"Si174–C266": 2.01, "Si175–O222": 1.78, "O255–C266": 1.11}, "broken_bonds_angstrom": {"Si174–O255": 3.11, "Si175–O255": 3.87}, "largest_move_of_a_host_atom_angstrom": {"within 5 Å": 2.26, "beyond": 0.8}, "localised_orbitals": [{"eV": 1.8, "spin": "both", "filling": 0.0, "share_on_the_near_atoms": 0.99, "largest_shares": {"C266": 0.56, "O255": 0.27}}, {"eV": 2.02, "spin": "both", "filling": 0.0, "share_on_the_near_atoms": 0.99, "largest_shares": {"C266": 0.58, "O255": 0.28}}], "included_correction_for_periodic_images_eV": 0.52, "near_atoms_angstrom": {"O221": [-0.53, -0.12, 0.6], "Si179": [0.87, -0.84, 1.03], "O244": [1.98, -0.41, -0.05], "Si183": [-1.34, 1.25, 0.85], "O245": [-0.36, 2.51, 1.13], "O214": [1.22, -0.26, 2.48], "O197": [0.81, -2.47, 1.1], "O199": [-2.21, 1.73, -0.44], "O262": [-2.53, 1.01, 1.91], "Si171": [3.55, -0.41, -0.36], "O260": [-3.12, -0.84, -1.77], "O198": [-1.7, 0.55, -3.48], "O241": [-3.14, -1.5, 2.07], "Si168": [-2.79, -0.18, 2.98], "O227": [3.98, 1.15, -0.64], "O220": [-0.19, 2.61, -3.36], "Si174": [-3.41, 2.55, -1.03], "O223": [4.25, -1.24, 0.88], "O247": [-3.81, 1.75, -2.36], "C266": [-4.97, 2.05, 0.14], "O218": [-3.59, 4.11, -0.69], "Si175": [5.27, -1.57, 2.07], "O255": [-5.85, 1.88, 0.79], "O222": [4.57, -2.47, 3.43], "O258": [5.75, -0.17, 2.67], "O201": [-5.73, -2.36, 1.63]}}, "change of HSE06's formation energy in a cell of twice the area, eV": 0.26, "higher_forms_without_the_electronic_search": {"r²SCAN": [{"eV_higher": 0.5, "net_spin_moment_mu_B": 0, "new_bonds_angstrom": {"Si174–O259": 1.86, "Si175–O222": 1.77, "O255–C266": 1.13}, "broken_bonds_angstrom": {"Si174–O255": 3.93, "Si175–O255": 3.2}}, {"eV_higher": 0.73, "net_spin_moment_mu_B": 0, "new_bonds_angstrom": {"Si175–O222": 1.78, "O255–C266": 1.14}, "broken_bonds_angstrom": {"Si175–O255": 4.45}}]}}, {"charge": "+1", "formation_energy_eV": {"HSE06": 2.83, "HISS": 2.52, "r²SCAN": 3.24}, "in_HSE06": {"net_spin_moment_mu_B": 1, "atoms": [{"atom": "C266", "bonds_angstrom": {"O255": 1.209, "Si174": 1.969}, "bond_angles_degrees": [126.3], "iao_charge": 0.13}, {"atom": "Si174", "bonds_angstrom": {"O199": 1.596, "O247": 1.622, "O218": 1.627, "C266": 1.969}, "bond_angles_degrees": [101.5, 102.0, 103.3, 104.9, 116.6, 125.4], "iao_charge": 1.72, "iao_charge_in_the_clean_stack": 1.84}, {"atom": "O255", "bonds_angstrom": {"C266": 1.209, "Si175": 1.806}, "bond_angles_degrees": [136.7], "iao_charge": -0.33, "iao_charge_in_the_clean_stack": -0.91}], "new_bonds_angstrom": {"Si174–C266": 1.97, "O255–C266": 1.21}, "broken_bonds_angstrom": {"Si174–O255": 2.86}, "largest_move_of_a_host_atom_angstrom": {"within 5 Å": 0.89, "beyond": 0.53}, "hirshfeld_spins": {"C266": 0.63, "O255": 0.18}, "hyperfine_couplings_MHz": [{"atom": "C266", "isotope": "C-13", "isotropic": 239.8, "principal_values": [164.6, 171.4, 383.4]}, {"atom": "Si174", "isotope": "Si-29", "isotropic": -151.7, "principal_values": [-175.0, -140.4, -139.6]}, {"atom": "O255", "isotope": "O-17", "isotropic": -6.9, "principal_values": [-72.2, 20.1, 31.3]}, {"atom": "Si175", "isotope": "Si-29", "isotropic": -37.2, "principal_values": [-44.7, -33.6, -33.5]}], "localised_orbitals": [{"eV": -1.63, "spin": "up", "filling": 1.0, "share_on_the_near_atoms": 0.65, "largest_shares": {"C266": 0.37, "O255": 0.14}}, {"eV": 1.75, "spin": "up", "filling": 0.0, "share_on_the_near_atoms": 0.98, "largest_shares": {"C266": 0.62, "O255": 0.21}}, {"eV": 2.04, "spin": "down", "filling": 0.0, "share_on_the_near_atoms": 0.98, "largest_shares": {"C266": 0.62, "O255": 0.15, "Si174": 0.1}}, {"eV": 2.19, "spin": "down", "filling": 0.0, "share_on_the_near_atoms": 0.98, "largest_shares": {"C266": 0.62, "O255": 0.2}}], "included_correction_for_periodic_images_eV": 0.19, "near_atoms_angstrom": {"O221": [-0.4, -0.1, 0.51], "Si179": [0.94, -0.86, 1.07], "Si183": [-1.25, 1.24, 0.82], "O244": [2.17, -0.44, 0.12], "O245": [-0.3, 2.52, 1.13], "O199": [-2.15, 1.73, -0.44], "O214": [1.16, -0.29, 2.54], "O197": [0.86, -2.48, 1.1], "O262": [-2.4, 0.93, 1.91], "Si171": [3.6, -0.24, -0.53], "O260": [-3.11, -0.86, -1.74], "O198": [-1.72, 0.55, -3.47], "O241": [-2.8, -1.62, 2.21], "Si168": [-2.61, -0.21, 3.03], "O227": [3.88, 1.34, -0.78], "O220": [-0.19, 2.61, -3.33], "Si174": [-3.53, 2.41, -0.86], "O247": [-3.84, 1.7, -2.28], "C266": [-4.79, 1.54, 0.37], "O255": [-5.27, 0.44, 0.24], "O218": [-3.68, 4.0, -0.55], "Si175": [6.08, -0.7, 1.26]}}, "change of HSE06's formation energy in a cell of twice the area, eV": -0.01, "higher_forms_without_the_electronic_search": {"r²SCAN": [{"eV_higher": 0.04, "net_spin_moment_mu_B": 1, "new_bonds_angstrom": {"Si175–C266": 1.94, "O255–C266": 1.22}, "broken_bonds_angstrom": {"Si175–O255": 2.94}}, {"eV_higher": 0.27, "net_spin_moment_mu_B": 1, "new_bonds_angstrom": {"Si174–C266": 1.91, "O255–C266": 1.21}, "broken_bonds_angstrom": {"Si174–O255": 3.0}}, {"eV_higher": 0.35, "net_spin_moment_mu_B": 1, "new_bonds_angstrom": {"Si174–C266": 1.92, "Si175–O222": 1.82, "O255–C266": 1.18}, "broken_bonds_angstrom": {"Si174–O255": 2.79, "Si175–O255": 3.34}}, {"eV_higher": 0.41, "net_spin_moment_mu_B": 1, "new_bonds_angstrom": {"Si174–C266": 2.06, "Si175–C266": 2.1, "O255–C266": 1.19}, "broken_bonds_angstrom": {"Si174–O255": 2.74, "Si175–O255": 2.68}}, {"eV_higher": 0.72, "net_spin_moment_mu_B": 1, "new_bonds_angstrom": {"Si179–C266": 1.99, "Si183–C266": 1.99, "O221–C266": 1.2}, "broken_bonds_angstrom": {"Si179–O221": 2.78, "Si183–O221": 2.78}}, {"eV_higher": 1.02, "net_spin_moment_mu_B": 1, "new_bonds_angstrom": {"Si189–C266": 1.91, "O260–C266": 1.21}, "broken_bonds_angstrom": {"Si189–O260": 2.68}}]}}, {"charge": "0", "formation_energy_eV": {"HSE06": 3.92, "HISS": 4.15, "r²SCAN": 3.96}, "in_HSE06": {"net_spin_moment_mu_B": 0, "atoms": [{"atom": "C266", "bonds_angstrom": {"O221": 1.214, "Si179": 1.926, "Si183": 1.943}, "bond_angles_degrees": [117.6, 119.3, 122.9], "iao_charge": -0.18}, {"atom": "Si179", "bonds_angstrom": {"O214": 1.608, "O197": 1.613, "O244": 1.615, "C266": 1.926}, "bond_angles_degrees": [102.8, 108.3, 108.4, 110.7, 111.9, 114.7], "iao_charge": 1.66, "iao_charge_in_the_clean_stack": 1.85}, {"atom": "O221", "bonds_angstrom": {"C266": 1.214}, "iao_charge": -0.35, "iao_charge_in_the_clean_stack": -0.91}, {"atom": "Si183", "bonds_angstrom": {"O199": 1.605, "O262": 1.609, "O245": 1.624, "C266": 1.943}, "bond_angles_degrees": [102.2, 106.2, 106.6, 112.3, 114.2, 115.2], "iao_charge": 1.63, "iao_charge_in_the_clean_stack": 1.84}], "new_bonds_angstrom": {"Si179–C266": 1.93, "Si183–C266": 1.94, "O221–C266": 1.21}, "broken_bonds_angstrom": {"Si179–O221": 2.73, "Si183–O221": 2.73}, "largest_move_of_a_host_atom_angstrom": {"within 5 Å": 1.56, "beyond": 0.2}, "localised_orbitals": [{"eV": 0.16, "spin": "both", "filling": 1.0, "share_on_the_near_atoms": 0.97, "largest_shares": {"O221": 0.46, "C266": 0.2, "Si183": 0.1, "Si179": 0.1}}, {"eV": 3.91, "spin": "both", "filling": 0.0, "share_on_the_near_atoms": 0.92, "largest_shares": {"C266": 0.43, "O221": 0.29}}], "included_correction_for_periodic_images_eV": 0.0, "near_atoms_angstrom": {"C266": [0.0, 0.0, 0.0], "O221": [-0.03, -0.2, -1.2], "Si179": [1.33, -0.89, 1.08], "Si183": [-1.23, 1.32, 0.72], "O214": [1.14, -0.2, 2.51], "O245": [-0.34, 2.63, 1.09], "O197": [1.04, -2.48, 1.13], "O199": [-2.3, 1.81, -0.37], "O244": [2.85, -0.67, 0.59], "O262": [-2.17, 0.81, 1.92], "O260": [-3.17, -0.96, -1.71], "O241": [-2.54, -1.74, 2.38], "Si168": [-2.43, -0.26, 3.07], "Si171": [3.94, -0.19, -0.47], "O198": [-1.93, 0.6, -3.46], "O227": [3.7, 1.39, -0.83], "O220": [-0.33, 2.57, -3.23]}}, "change of HSE06's formation energy in a cell of twice the area, eV": -0.03, "higher_forms_without_the_electronic_search": {"HSE06": [{"eV_higher": 0.19, "net_spin_moment_mu_B": 2, "new_bonds_angstrom": {"Si174–C266": 1.82, "O255–C266": 1.31}, "broken_bonds_angstrom": {"Si174–O255": 2.8}}], "r²SCAN": [{"eV_higher": 0.05, "net_spin_moment_mu_B": 2, "new_bonds_angstrom": {"Si174–C266": 1.82, "O255–C266": 1.33}, "broken_bonds_angstrom": {"Si174–O255": 2.81}}, {"eV_higher": 0.12, "net_spin_moment_mu_B": 0, "new_bonds_angstrom": {"Si176–C266": 1.97, "Si189–C266": 1.87, "O260–C266": 1.22}, "broken_bonds_angstrom": {"Si176–O260": 2.78, "Si189–O260": 2.74}}, {"eV_higher": 0.49, "net_spin_moment_mu_B": 0, "new_bonds_angstrom": {"Si174–C266": 1.95, "O255–C266": 1.32}, "broken_bonds_angstrom": {"Si174–O255": 2.67}}, {"eV_higher": 0.97, "net_spin_moment_mu_B": 0, "new_bonds_angstrom": {"Si174–C266": 1.92, "Si176–O199": 1.99, "Si183–C266": 1.84, "O199–C266": 1.24}, "broken_bonds_angstrom": {"Si174–O199": 2.64, "Si183–O199": 2.58}}, {"eV_higher": 1.85, "net_spin_moment_mu_B": 0, "new_bonds_angstrom": {"Si176–C266": 2.12, "Si183–C266": 1.9, "O199–C266": 1.3}, "broken_bonds_angstrom": {"Si183–O199": 2.29}}]}}, {"charge": "−1", "formation_energy_eV": {"HSE06": 7.55, "HISS": 8.17, "r²SCAN": 6.99}, "in_HSE06": {"net_spin_moment_mu_B": 1, "atoms": [{"atom": "C266", "bonds_angstrom": {"O260": 1.333, "Si189": 1.845, "Si176": 1.883}, "bond_angles_degrees": [115.0, 117.6, 121.5], "iao_charge": -0.5}, {"atom": "Si176", "bonds_angstrom": {"O198": 1.635, "O247": 1.663, "O203": 1.682, "C266": 1.883}, "bond_angles_degrees": [98.7, 105.1, 110.0, 111.6, 115.3, 115.6], "iao_charge": 1.62, "iao_charge_in_the_clean_stack": 1.84}, {"atom": "O260", "bonds_angstrom": {"C266": 1.333, "Si183": 1.828}, "bond_angles_degrees": [140.8], "iao_charge": -0.54, "iao_charge_in_the_clean_stack": -0.93}, {"atom": "Si189", "bonds_angstrom": {"O216": 1.617, "O202": 1.633, "O239": 1.643, "C266": 1.845}, "bond_angles_degrees": [102.2, 103.6, 105.7, 107.1, 112.0, 126.1], "iao_charge": 1.67, "iao_charge_in_the_clean_stack": 1.86}], "new_bonds_angstrom": {"Si176–C266": 1.88, "Si183–O260": 1.83, "Si189–C266": 1.85, "O260–C266": 1.33}, "broken_bonds_angstrom": {"Si176–O260": 2.82, "Si189–O260": 2.73}, "largest_move_of_a_host_atom_angstrom": {"within 5 Å": 1.74, "beyond": 0.23}, "hirshfeld_spins": {"C266": 0.49, "O260": 0.24, "Si176": 0.08, "Si189": 0.07}, "hyperfine_couplings_MHz": [{"atom": "C266", "isotope": "C-13", "isotropic": 64.5, "principal_values": [8.4, 8.9, 176.1]}, {"atom": "O260", "isotope": "O-17", "isotropic": -29.4, "principal_values": [-117.2, 13.4, 15.5]}, {"atom": "Si176", "isotope": "Si-29", "isotropic": 38.5, "principal_values": [31.8, 40.8, 42.8]}, {"atom": "Si189", "isotope": "Si-29", "isotropic": 37.5, "principal_values": [30.4, 39.7, 42.4]}], "localised_orbitals": [{"eV": 0.68, "spin": "down", "filling": 1.0, "share_on_the_near_atoms": 0.97, "largest_shares": {"O260": 0.4, "C266": 0.2, "Si176": 0.09, "Si189": 0.08}}, {"eV": 2.43, "spin": "up", "filling": 1.0, "share_on_the_near_atoms": 0.98, "largest_shares": {"C266": 0.51, "O260": 0.26}}], "included_correction_for_periodic_images_eV": 0.19, "near_atoms_angstrom": {"O221": [0.1, -0.01, 0.31], "Si183": [-1.31, 0.92, 0.41], "Si179": [1.18, -0.89, 1.07], "O260": [-2.05, -0.54, -0.41], "O245": [-0.36, 2.35, 0.78], "O244": [2.69, -0.69, 0.52], "O197": [0.9, -2.51, 1.1], "O214": [1.19, -0.37, 2.6], "O262": [-2.13, 0.73, 1.84], "O199": [-2.39, 1.89, -0.42], "C266": [-2.89, -0.86, -1.39], "Si168": [-2.42, -0.27, 3.02], "Si171": [3.86, -0.22, -0.45], "O241": [-2.55, -1.79, 2.45], "O227": [3.71, 1.37, -0.81], "O198": [-1.95, 0.75, -3.46], "O220": [-0.16, 2.55, -3.28], "Si176": [-3.36, 0.37, -2.73], "O239": [-1.72, -2.81, -2.92], "Si189": [-2.99, -2.63, -1.89], "O247": [-4.2, 1.66, -2.11], "O202": [-2.98, -3.92, -0.89], "O216": [-4.41, -2.69, -2.67], "O203": [-4.17, -0.26, -4.06]}}, "change of HSE06's formation energy in a cell of twice the area, eV": -0.05, "higher_forms_without_the_electronic_search": {"HSE06": [{"eV_higher": 0.17, "net_spin_moment_mu_B": 1, "new_bonds_angstrom": {"Si179–C266": 1.82, "Si183–C266": 1.84, "O221–C266": 1.3}, "broken_bonds_angstrom": {"Si179–O221": 2.71, "Si183–O221": 2.71}}], "r²SCAN": [{"eV_higher": 0.06, "net_spin_moment_mu_B": 1, "new_bonds_angstrom": {"Si179–C266": 1.85, "Si183–C266": 1.87, "O221–C266": 1.28}, "broken_bonds_angstrom": {"Si179–O221": 2.73, "Si183–O221": 2.72}}, {"eV_higher": 0.37, "net_spin_moment_mu_B": 1, "new_bonds_angstrom": {"Si174–C266": 1.83, "Si176–O199": 1.77, "Si183–C266": 1.77, "O199–C266": 1.34}, "broken_bonds_angstrom": {"Si174–O199": 2.63, "Si183–O199": 2.63}}, {"eV_higher": 0.78, "net_spin_moment_mu_B": 1, "new_bonds_angstrom": {"Si176–C266": 1.97, "Si183–C266": 1.81, "O199–C266": 1.43}, "broken_bonds_angstrom": {"Si183–O199": 2.25}}]}}, {"charge": "−2", "formation_energy_eV": {"HSE06": 12.16, "HISS": 13.3}, "in_HSE06": {"net_spin_moment_mu_B": 0, "atoms": [{"atom": "C266", "bonds_angstrom": {"O260": 1.448, "Si189": 1.788, "Si176": 1.802}, "bond_angles_degrees": [109.9, 112.8, 114.4], "iao_charge": -0.82}, {"atom": "Si176", "bonds_angstrom": {"O198": 1.665, "O247": 1.688, "O203": 1.714, "C266": 1.802}, "bond_angles_degrees": [95.6, 108.1, 109.9, 110.0, 111.9, 120.0], "iao_charge": 1.58, "iao_charge_in_the_clean_stack": 1.84}, {"atom": "O260", "bonds_angstrom": {"C266": 1.448, "Si183": 1.689}, "bond_angles_degrees": [134.3], "iao_charge": -0.68, "iao_charge_in_the_clean_stack": -0.93}, {"atom": "Si189", "bonds_angstrom": {"O216": 1.641, "O202": 1.664, "O239": 1.674, "C266": 1.788}, "bond_angles_degrees": [101.6, 101.8, 104.2, 109.9, 110.6, 128.0], "iao_charge": 1.61, "iao_charge_in_the_clean_stack": 1.86}], "new_bonds_angstrom": {"Si176–C266": 1.8, "Si183–O260": 1.69, "Si189–C266": 1.79, "O260–C266": 1.45}, "broken_bonds_angstrom": {"Si176–O260": 2.67, "Si189–O260": 2.73}, "largest_move_of_a_host_atom_angstrom": {"within 5 Å": 1.81, "beyond": 0.3}, "localised_orbitals": [{"eV": 1.9, "spin": "both", "filling": 1.0, "share_on_the_near_atoms": 0.95, "largest_shares": {"O260": 0.45, "C266": 0.18, "Si176": 0.08}}, {"eV": 4.04, "spin": "both", "filling": 1.0, "share_on_the_near_atoms": 0.97, "largest_shares": {"C266": 0.53, "O260": 0.17}}], "included_correction_for_periodic_images_eV": 0.78, "near_atoms_angstrom": {"O221": [0.19, 0.03, 0.43], "Si183": [-1.29, 0.89, 0.31], "Si179": [1.22, -0.92, 1.11], "O260": [-1.72, -0.35, -0.75], "O245": [-0.34, 2.35, 0.67], "O262": [-2.09, 0.65, 1.78], "O244": [2.76, -0.74, 0.58], "O197": [0.93, -2.53, 1.11], "O214": [1.27, -0.47, 2.68], "O199": [-2.46, 1.97, -0.29], "C266": [-2.97, -0.78, -1.36], "Si168": [-2.39, -0.29, 2.99], "Si171": [3.88, -0.25, -0.44], "O241": [-2.54, -1.83, 2.47], "O227": [3.71, 1.34, -0.8], "O220": [-0.2, 2.54, -3.27], "O198": [-2.04, 0.78, -3.54], "Si189": [-2.99, -2.5, -1.85], "Si176": [-3.41, 0.34, -2.7], "O239": [-1.72, -2.83, -2.88], "O202": [-3.0, -3.84, -0.87], "O247": [-4.2, 1.72, -2.13], "O216": [-4.42, -2.66, -2.65], "O203": [-4.27, -0.25, -4.06]}}, "change of HSE06's formation energy in a cell of twice the area, eV": -0.07}], "to_add_to_HSE06's_formation_energies_eV": {"with C from 4H-SiC that is in equilibrium with the element Si": 0.55}, "charges_tried_and_not_held": {"r²SCAN": {"−2": "an electron lay in the stack's own empty states, wholly or in part"}}, "agreement_of_the_functionals": {"formation_energies_of_one_sign": "5 of 5"}, "run_times": ["r²SCAN relaxation in our DFT code, 37 runs (265 to 266 atoms): 40 to 925 s each on 16 vCPUs (AMD EPYC, AMD EPYC 9755, Intel Xeon, Intel Xeon 6975P-C).", "search of the defect's forms with the learned potential PET-MAD, 2 runs (266 atoms): 619 to 732 s each on 16 vCPUs (AMD EPYC).", "r²SCAN single point with a search for lower states in our DFT code, 7 runs (265 to 266 atoms): 95 to 757 s each on 16 vCPUs (AMD EPYC, Intel Xeon).", "r²SCAN rough single points on the proposed forms in our DFT code, 3 runs (266 atoms): 84 to 135 s each on 16 vCPUs (AMD EPYC, Intel Xeon).", "relaxations with a learned potential, and not DFT, 8 runs (266 atoms): 9 to 17 s each on one shared H100.", "HSE06 relaxation in our DFT code, 8 runs (265 to 266 atoms): 244 to 3,503 s each on 16 vCPUs (AMD EPYC, Intel Xeon).", "HSE06 single point with a search for lower states in our DFT code (265 atoms): 29 s on one H200.", "HSE06 single point with a search for lower states in our DFT code, 5 runs (266 atoms): 431 to 1,165 s each on 32 vCPUs (AMD EPYC, Intel Xeon).", "HISS single point with a search for lower states in our DFT code, 6 runs (265 to 266 atoms): 44 to 60 s each on one H100.", "TASK single point with a search for lower states in our DFT code, 5 runs (266 atoms): 11 to 22 s each on one H100.", "TASK single point with a search for lower states in our DFT code (265 atoms): 78 s on 16 vCPUs (AMD EPYC).", "HSE06 single point with a search for lower states in our DFT code, 5 runs (266 atoms): 28 to 152 s each on one H100.", "r²SCAN relaxation in our DFT code (265 atoms): 14 s on one H100.", "HSE06 relaxation in our DFT code, 6 runs (530 to 531 atoms): 26 to 71 s each on one H100."]}